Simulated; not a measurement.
{"formula": "KTmSnCl6", "space_group": "P312", "property": "refractive index and optical absorption", "method": {"name": "r²SCAN+rVV10 by independent particles, moved to HSE06's gap, without excitons, local fields, phonons or spin–orbit coupling", "program": "our DFT code", "known_error": "We have no test with 4f electrons held in the core, and in our tests on 54 other crystals with direct gaps over 1.2 eV, it missed the refractive index measured below the gap by 3% on average."}, "notes": ["The 4f electrons of Tm are held in the core, so every transition from or to them is missing, and the real crystal can absorb light below these onsets.", "The onsets rest on HSE06's gap, which is too narrow in such halides, and leave out excitons, which lower a real edge and so take back part of that error. In our tests on five, that gap lay from 1.5 eV under the measured edge of absorption to 0.3 above it.", "The remaining notes are on the crystal's structure and ground state.", "Tm is calculated as trivalent, with its 4f electrons held in the core, so their moment and levels are left out. Its PAW file is pslibrary's, regenerated with an added f projector that was set by agreement with VASP.", "Tm's empty 4f level may really lie below the conduction band, and narrow the gap.", "The gap in r²SCAN+rVV10 is usually too narrow, unless a real 4f level lies inside it.", "The ground state's values with spin–orbit coupling are our DFT code's without it, plus the changes that VASP finds in r²SCAN, since our DFT code can't add it with our PAW files that hold 4f electrons in the core."], "caution": "Some of these results are doubtful; see the notes after them.", "values": {"refractive_index_at_long_wavelengths": 1.81, "electronic_permittivity": 3.26, "refractive_index_at_589_nm": 1.85, "refractive_index_at_589_nm_by_polarisation": {"across c": 1.88, "along c": 1.81}, "birefringence_at_long_wavelengths": 0.061, "birefringence_at_589_nm": 0.069, "abbe_number": 23, "onset_of_direct_absorption_at_1_per_μm_eV": 4.79, "onset_above_band_gap_eV": 0.07, "onset_of_direct_absorption_at_10_per_μm_eV": 4.89, "direct_absorption_at_589_nm_per_μm": 0, "efficiency_of_an_ideal_solar_cell_0.5_μm_thick_by_direct_absorption_percent": 0.0}, "structure": {"cell": {"a": 7.118, "c": 6.337}, "sites": [["K", "1a", 0, 0, 0], ["Tm", "1d", "1/3", "2/3", 0.5], ["Sn", "1f", "2/3", "1/3", 0.5], ["Cl", "6l", 0.0248, 0.3771, 0.2655]], "relaxed_in": "r²SCAN+rVV10", "starting_structure": "a calculated one from the Alexandria database"}, "ground_state": {"method": "r²SCAN+rVV10", "program": "our DFT code", "energy_above_hull_meV_per_atom": 35, "magnetic_order_without_4f_moments": "none"}, "notes_on_the_results": {"notes": ["Every transition is moved up by 0.61 eV, which makes the least direct gap 4.79 eV, as in HSE06. The band gap in HSE06 is 4.72 eV, and without phonons nothing is absorbed between the two.", "The transition across r²SCAN+rVV10's least direct gap, at A, is allowed: its Kane energy 2|p|²/m is 1.26 eV, as a mean over polarisations (0.00 across c and 3.8 along c).", "Some polarisation reaches 1 per μm at 4.79 eV, and at 4.89 eV all of them do, a spread of 0.10 eV. By axis, it is first reached at 4.89 eV across c and 4.79 eV along c.", "Up to 12 eV, the mean ε₂, smoothed by 0.1 eV, has peaks of 7.5 at 5.4 eV, 5.8 at 7.6 eV and 3.3 at 11.0 eV.", "Spin–orbit coupling, which is left out, narrows the least direct gap by an estimated 0.17 eV, and may move the onsets by as much."]}, "run_times": {"this_property": ["Our DFT code, HSE06 single point with band energies (9 atoms, 3×3×3 k-mesh, bands at 5 k-points): 89 s on 16 vCPUs (Intel Xeon).", "Our DFT code, r²SCAN+rVV10 single point with independent-particle optics (9 atoms, 80 k-points, 92 bands, k·p interpolation between the k-points): 61 s on 4 vCPUs (Intel Xeon).", "Our DFT code, r²SCAN+rVV10 single point with independent-particle optics (9 atoms, 80 k-points, 1 k-point for the optics, 29 empty bands): 40 s on 4 vCPUs (Intel Xeon).", "Together these used 30 vCPU-minutes."]}}